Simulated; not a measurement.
{"formula": "Zn2CrN3", "space_group": "Cmc2_1", "property": "orbital make-up of the electronic states", "method": {"name": "r²SCAN, with Löwdin's projections of the states", "program": "our DFT code", "known_error": "In our tests on 61 crystals, our DFT code and VASP agreed within 0.05 eV on a centre and 1 point on a share nine times in ten, but another choice of orbitals often changes a share by 10 to 60% of itself, and typically moves a centre by 0.1 eV, or by 0.3 for an early metal's d and 0.7 for a metal's p."}, "notes": ["Our DFT code projects the states on free atoms' orbitals, made orthogonal by Löwdin's method, and our own script averages over energy, so counts and shares are approximate.", "A shell's centre is the mean energy of the middle 80% of its filled states, over all its element's atoms, and its marks are the means around their 10% and 90% points. Its count includes its share of the bonds, so a formally empty shell has one too.", "What a shell has below the lowest energy that is counted, as in the 2s bands of N, O and F, is left out, so its count can be short.", "In our tests against measurement (in arXiv:1505.05245 and arXiv:2007.11150), r²SCAN put the d states of Zn and Cd 1.6 to 3.2 eV too high.", "Energies are from the Fermi level, and states are counted down to −12 eV, or −17 for Zn 3d. A shell may have gaps between its marks, so its centre is a mean and needn't be a level. Weight in a distant band can pull a mark far out, and the centre too.", "Densities of states are of both spins, and are converged to about 5%, except beside narrow peaks and in dips. Those at the Fermi level are averaged over about 0.1 eV, so beside a steep edge they take in its tail.", "The rest of the states lies in shells that aren't named, such as most elements' outer s, or in no orbital, as between the atoms. Most metals' empty p shells aren't projected on, so their neighbours' counts and shares take in part of that weight.", "The remaining notes are on the crystal's structure and ground state.", "r²SCAN can give a metal moments that are too large, or that the real one lacks, and can choose the wrong order."], "caution": "The crystal's structure or ground state is in some doubt; see the notes after the results.", "values": {"filled_shells": {"Zn 3d": {"electrons_per_atom": 9.9, "centre_eV": -6.6, "lower_mark_eV": -7.3, "upper_mark_eV": -4.7}, "Cr 3d": {"electrons_per_atom": 4.2, "centre_eV": -3.83, "lower_mark_eV": -6.4, "upper_mark_eV": -0.7}, "N 2p": {"electrons_per_atom": 4.4, "centre_eV": -3.97, "lower_mark_eV": -7.0, "upper_mark_eV": -1.7}}, "states_at_the_fermi_level_per_eV_per_atom": 0.16, "mean_states_per_eV_per_atom_in_ranges_from_the_fermi_level": {"−1.5 to 0 eV": 0.2, "−0.3 to 0 eV": 0.29, "0 to 0.3 eV": 0.15, "0 to 1.5 eV": 0.19}, "shares_at_the_fermi_level_percent": {"Cr 3d": 53, "N 2p": 36, "Zn 3d": 2, "the rest": 9}, "states_at_the_fermi_level_per_eV_per_atom_of_its_element": {"Zn 3d": 0.012, "Cr 3d": 0.52, "N 2p": 0.12}}, "structure": {"cell": {"a": 9.479, "b": 5.532, "c": 5.164}, "sites": [["Zn", "8b", 0.1638, 0.1659, 0], ["Cr", "4a", 0, 0.3333, 0.4866], ["N", "4a", 0, 0.3598, 0.8442], ["N", "8b", 0.1535, 0.183, 0.3928]], "relaxed_in": "r²SCAN", "starting_structure": "a calculated one from the Materials Project"}, "ground_state": {"method": "r²SCAN", "program": "our DFT code", "energy_above_hull_meV_per_atom": 42, "magnetic_order": "ferromagnetic"}, "notes_on_the_results": {"notes": ["Within 1.5 eV of the Fermi level the density of states, per eV and atom and averaged over about 0.1 eV, is highest (0.56) at −1.45 eV. Within 1.5 eV of the Fermi level it is lowest (0.003) at −0.90 eV.", "The remaining notes are on the crystal's structure and ground state.", "The ground state's bands, in r²SCAN, touch or overlap only slightly, and that functional can close a real gap."]}, "run_times": {"this_property": ["Our DFT code, r²SCAN single point with density of states (12 atoms, 448 k-points, 2,548-point k-mesh for the density of states, spin-polarised): 81 s on 16 vCPUs (AMD EPYC)."]}}